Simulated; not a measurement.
{"formula": "Y3AsS6", "space_group": "Cmc2_1", "property": "phonon spectrum", "method": {"name": "harmonic phonons by finite displacements in r²SCAN", "program": "Our DFT code for the forces and phonopy 4.13 for the interpolation, with our own scripts for the force constants and sums", "known_error": "In our tests of r²SCAN, 11 of 136 crystals with a measured structure had an imaginary mode, and in 7 crystals whose lowest mode was at 20i to 73i cm⁻¹, VASP's lay within 9 cm⁻¹ of it."}, "notes": ["The force constants are from frozen waves at 6 distinct wavevectors, on a superlattice that is at least 13 Å across.", "The LO–TO splitting is from Born charges and ε∞ found by perturbation theory in our DFT code with r²SCAN.", "The optical frequencies at Γ are without the shift of the longitudinal modes.", "The zone's boundary is listed only where a wave doubles the cell.", "The dispersion's lines are in the reciprocal axes of the conventional cell, and run from Γ up to the wave that doubles the primitive cell. A point with * is interpolated, which is least sure for the lowest branches, and can make a real mode imaginary. At ζ = 0 the longitudinal modes have their shift for that direction.", "A negative frequency is an imaginary one.", "Wavevectors q are in the reciprocal axes of the conventional cell. After ≡ comes the shortest equivalent one.", "The remaining notes are on the crystal's structure and ground state.", "The gap in r²SCAN is typically 20 to 30% too narrow, by our tests."], "caution": "Some of these results are doubtful; see the notes after them.", "structure": {"cell": {"a": 10.547, "b": 13.107, "c": 6.911}, "sites": [["Y", "4a", 0, 0.0994, 0], ["Y", "8b", 0.1865, 0.3973, 0.0733], ["As", "4a", 0, 0.3207, 0.638], ["S", "4a", 0, 0.276, 0.2107], ["S", "4a", 0, 0.4753, 0.8196], ["S", "8b", 0.1628, 0.2396, 0.7875], ["S", "8b", 0.1643, 0.0242, 0.2846]], "relaxed_in": "r²SCAN", "starting_structure": "a calculated one from the Alexandria database"}, "values": {"has_imaginary_modes": true, "most_imaginary_frequency_cm-1": -31, "most_imaginary_at": "q = (1, 0, 0) ≡ (0, 1, 0)", "highest_frequency_cm-1": 377, "optical_frequencies_at_gamma_cm-1": [-11, 64, 72, 78, 84, 93, 97, 99, 100, 102, 104, 107, 108, 115, 120, 121, 141, 144, 161, 164, 166, 166, 168, 178, 181, 189, 190, 194, 202, 206, 209, 212, 214, 218, 221, 228, 232, 239, 242, 244, 249, 250, 250, 253, 261, 274, 281, 283, 287, 288, 294, 310, 310, 334, 345, 362, 363], "highest_longitudinal_frequency_at_gamma_cm-1": 375, "frequencies_at_zone_boundary_cm-1": {"q = (1, 0, 0) ≡ (0, 1, 0)": [-31, 43, 49, 54, 66, 67, 72, 82, 86, 87, 92, 95, 107, 110, 119, 124, 132, 135, 136, 136, 142, 146, 146, 152, 155, 157, 184, 186, 189, 193, 199, 205, 205, 206, 213, 215, 216, 218, 227, 235, 238, 241, 243, 243, 252, 255, 260, 273, 275, 280, 282, 293, 301, 301, 313, 324, 332, 353, 360, 377], "q = (1/2, 1/2, 0)": [31, 39, 52, 54, 63, 66, 72, 82, 86, 96, 101, 104, 105, 107, 110, 112, 113, 115, 127, 138, 152, 152, 158, 160, 165, 168, 177, 180, 192, 196, 199, 202, 207, 211, 215, 218, 220, 222, 225, 232, 234, 237, 242, 251, 255, 258, 265, 267, 273, 275, 286, 295, 301, 302, 305, 313, 344, 349, 364, 372], "q = (0, 0, 1/2)": [41, 41, 47, 47, 61, 61, 74, 74, 85, 85, 95, 95, 109, 109, 116, 116, 127, 127, 139, 139, 149, 149, 167, 167, 170, 170, 188, 188, 190, 190, 203, 203, 207, 207, 213, 213, 218, 218, 237, 237, 238, 238, 251, 251, 256, 256, 263, 263, 274, 274, 277, 277, 294, 294, 325, 325, 338, 338, 364, 364], "q = (1, 0, 1/2)": [42, 42, 58, 58, 83, 83, 86, 86, 89, 89, 99, 99, 101, 101, 109, 109, 123, 123, 137, 137, 147, 147, 148, 148, 158, 158, 196, 196, 196, 196, 206, 206, 208, 208, 216, 216, 227, 227, 228, 228, 241, 241, 248, 248, 255, 255, 263, 263, 274, 274, 282, 282, 298, 298, 309, 309, 341, 341, 367, 367], "q = (1/2, 1/2, 1/2)": [48, 48, 59, 59, 68, 68, 81, 81, 90, 90, 97, 97, 109, 109, 117, 117, 126, 126, 135, 135, 144, 144, 154, 154, 167, 167, 189, 189, 200, 200, 207, 207, 212, 212, 217, 217, 222, 222, 229, 229, 235, 235, 249, 249, 256, 256, 259, 259, 273, 273, 289, 289, 299, 299, 308, 308, 341, 341, 365, 365]}, "dispersion_cm-1": {"(ζ, 0, 0)": {"ζ = 0": [-11, 0, 0, 0, 64, 72, 78, 84, 93, 97, 99, 100, 102, 104, 107, 110, 115, 120, 121, 141, 144, 162, 164, 166, 167, 168, 178, 181, 190, 190, 193, 206, 209, 212, 214, 218, 219, 221, 228, 239, 239, 242, 244, 250, 250, 253, 261, 274, 280, 281, 283, 288, 294, 299, 310, 310, 345, 362, 362, 363], "ζ = 1/2*": [21, 33, 47, 52, 62, 76, 77, 84, 84, 94, 95, 97, 101, 104, 113, 114, 119, 124, 136, 137, 142, 150, 153, 157, 166, 173, 174, 188, 190, 196, 199, 203, 206, 210, 212, 219, 219, 222, 224, 234, 234, 238, 245, 252, 254, 257, 261, 267, 276, 279, 288, 295, 296, 297, 307, 316, 341, 356, 362, 372], "ζ = 1": [-31, 43, 49, 54, 66, 67, 72, 82, 86, 87, 92, 95, 107, 110, 119, 124, 132, 135, 136, 136, 142, 146, 146, 152, 155, 157, 184, 186, 189, 193, 199, 205, 205, 206, 213, 215, 216, 218, 227, 235, 238, 241, 243, 243, 252, 255, 260, 273, 275, 280, 282, 293, 301, 301, 313, 324, 332, 353, 360, 377]}, "(0, ζ, 0)": {"ζ = 0": [-11, 0, 0, 0, 64, 72, 78, 84, 94, 97, 99, 100, 103, 104, 108, 108, 115, 120, 124, 141, 145, 161, 164, 166, 166, 168, 180, 181, 189, 190, 194, 202, 209, 213, 214, 216, 218, 221, 232, 239, 239, 242, 249, 250, 250, 253, 255, 274, 278, 281, 285, 287, 288, 310, 310, 317, 334, 345, 363, 375], "ζ = 1/2*": [-25, 25, 28, 63, 69, 70, 71, 79, 86, 89, 94, 100, 101, 107, 108, 118, 120, 129, 136, 140, 144, 149, 153, 159, 159, 173, 181, 185, 186, 195, 195, 204, 206, 208, 211, 216, 217, 223, 228, 233, 237, 242, 243, 250, 251, 256, 259, 270, 274, 280, 282, 292, 300, 307, 309, 320, 333, 349, 361, 376], "ζ = 1": [-31, 43, 49, 54, 66, 67, 72, 82, 86, 87, 92, 95, 107, 110, 119, 124, 132, 135, 136, 136, 142, 146, 146, 152, 155, 157, 184, 186, 189, 193, 199, 205, 205, 206, 213, 215, 216, 218, 227, 235, 238, 241, 243, 243, 252, 255, 260, 273, 275, 280, 282, 293, 301, 301, 313, 324, 332, 353, 360, 377]}, "(0, 0, ζ)": {"ζ = 0": [-11, 0, 0, 0, 65, 72, 78, 84, 93, 97, 99, 100, 102, 104, 107, 108, 115, 120, 121, 142, 144, 161, 165, 166, 168, 173, 178, 181, 189, 191, 193, 202, 206, 211, 213, 214, 221, 228, 232, 233, 239, 244, 249, 249, 250, 253, 261, 262, 281, 283, 287, 288, 294, 301, 310, 334, 334, 345, 362, 366], "ζ = 1/4*": [24, 26, 27, 48, 67, 68, 76, 80, 85, 90, 95, 100, 106, 107, 111, 112, 114, 119, 137, 140, 149, 157, 164, 169, 169, 173, 180, 183, 190, 193, 195, 202, 207, 212, 214, 215, 220, 220, 235, 235, 238, 242, 242, 248, 253, 257, 261, 264, 277, 283, 283, 285, 287, 300, 316, 331, 334, 343, 363, 366], "ζ = 1/2": [41, 41, 47, 47, 61, 61, 74, 74, 85, 85, 95, 95, 109, 109, 116, 116, 127, 127, 139, 139, 149, 149, 167, 167, 170, 170, 188, 188, 190, 190, 203, 203, 207, 207, 213, 213, 218, 218, 237, 237, 238, 238, 251, 251, 256, 256, 263, 263, 274, 274, 277, 277, 294, 294, 325, 325, 338, 338, 364, 364]}}, "density_of_states": {"bin_width_cm-1": 20, "percent_of_modes": [0, 2, 4, 6, 8, 8, 6, 6, 4, 7, 11, 8, 8, 6, 6, 4, 1, 2, 3], "percent_imaginary": 0.2}, "mean_frequency_cm-1": null, "zero_point_energy_meV_per_atom": null, "vibrational_entropy_J_per_K_mol_atoms": null, "isochoric_heat_capacity_J_per_K_mol_atoms": null}, "ground_state": {"method": "r²SCAN", "program": "our DFT code", "energy_above_hull_meV_per_atom": 62, "magnetic_order": "none"}, "notes_on_the_results": {"notes": ["There are imaginary modes at 2 of the 6 wavevectors that were calculated. The lowest calculated mode is 31i cm⁻¹ at the zone-boundary point q = (1, 0, 0) ≡ (0, 1, 0). It has 43% of its kinetic energy on S, 41% on As and 17% on Y. So the crystal would distort at 0 K, unless zero-point motion prevents it. Heat can make such a structure stable, which harmonic phonons can't show.", "The sums over the modes don't count as values, since they need every mode to be real. With every imaginary mode, which is 0.2% of all, taken as a real one of the same size, the sums over the zone give a mean frequency of 191 cm⁻¹, a zero-point energy of 35.4 meV per atom, and at 298 K an entropy of 31.6 and a heat capacity of 23.0 J/(K·mol of atoms)."]}, "run_times": {"this_property": ["Our DFT code, r²SCAN single point (20 atoms, 64 k-points): 42 s on 4 vCPUs (Intel Xeon).", "Our DFT code, r²SCAN single point, 145 runs: from 8 s (20 atoms, 64 k-points) to 88 s (40 atoms, 32 k-points) on 16 vCPUs, summing to 74 min.", "Our DFT code, r²SCAN DFPT permittivity and Born charges with their ground state (20 atoms, 36 k-points, further k-points of its own for the field's response): 28 s on 16 vCPUs (AMD EPYC).", "phonopy, phonon spectrum and thermal properties from given force constants (20 atoms): 6 s on 4 vCPUs (Intel Xeon).", "phonopy, phonon density of states from given force constants (20 atoms): 2 s on 4 vCPUs (Intel Xeon).", "phonopy, phonon dispersion from given force constants (20 atoms): 2 s on 4 vCPUs (Intel Xeon).", "Together these used 20 vCPU-hours."]}}